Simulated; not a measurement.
{"material": "amorphous SiO₂/largely crystalline HfO₂ with an oxide layer of 50% Ca and 50% Pb", "family": "dipole layers between amorphous silica and largely crystalline hafnia", "design": {"dopant": "Ca", "codopant": "Pb", "share": 50}, "added_cations_1e14_per_cm2": {"Ca": 3.63, "Pb": 3.63}, "method": "Learned potentials made this structure. NEP89 quenched the two films, and PET-MAD relaxed them, and then, with every mass set to 25 u, melted the middle of the stack at 5000 K, held it at 3200 K for 4.5 ps, cooled it to 1400 K in 9 ps and then to 100 K, and relaxed it. r²SCAN at 500 eV (PAW, Γ point, dipole correction) then relaxed it for up to 12 steps, towards 0.12 eV/Å. Atoms tagged 0 stayed where the potentials put them, and those tagged 2 moved as one body. The undoped stacks' and crystalline oxides' values were calculated beforehand in the DFT code, with the same PAW files. A threshold shift is the vacuum step of a blank, which is the same stack with a layer of HfO₂, less this stack's.", "check_against_measurements": "This method missed its check: for six elements, differences between mean shifts were 0.32 V off, where 0.25 was allowed and predicting no change gives 0.44. That supports a large change's direction, and not its size. The other quantities are unchecked. No measured shift was compared for Ca. No measured shift was compared for Pb.", "limits": "There is no silicon channel, gate metal or fixed charge, and the layer was put at the interface by hand. The potentials have no explicit long-range electrostatics. PET-MAD's energies favour large dipoles more than r²SCAN's do, so it probably exaggerates differences between layers. The slab's free faces can set its gap. The melt's height is fixed by an assumed volume for each oxide, which the added thickness mostly repeats.", "note": "This is one small glass. Its step scatters from glass to glass by 0.6 to 1.2 V, depending on the layer, so only the mean of many is a prediction. A state's shares are as the DFT code divides it among the atoms, and another division would give other shares.", "zero_of_the_shifts": "The blank only adds HfO₂ to HfO₂, which should shift nothing, yet its vacuum step lies 0.26 ± 0.05 V from that of the stack with no layer, for an unknown cause. So the zero of these shifts is unsure by about that much, and those from the blank were mostly more negative than the measured ones.", "threshold_shift_of_all_cells_V": {"mean": -0.841, "standard_error": 0.073, "cells": 128, "mean_from_the_stack_with_no_layer": -0.576}, "r2SCAN": {"vacuum_step_hafnia_less_silica_eV": 0.57, "slab_gap_eV": 3.205, "highest_filled_state_shares": {"O": 0.96, "Si": 0.0, "Hf": 0.04, "Pb": 0.0, "Ca": 0.0}, "lowest_empty_state_shares": {"O": 0.46, "Si": 0.05, "Hf": 0.04, "Pb": 0.43, "Ca": 0.01}, "threshold_shift_V": -2.163, "largest_force_left_eV_per_angstrom": 0.053, "dopants": {"Ca": {"effective_coordination_number": 5.52, "oxygen_bond_angstrom": 2.419, "share_of_its_oxygens_on_Si": 0.1, "share_of_its_oxygens_on_Hf": 0.9}, "Pb": {"effective_coordination_number": 3.28, "oxygen_bond_angstrom": 2.336, "share_of_its_oxygens_on_Si": 0.15, "share_of_its_oxygens_on_Hf": 0.92}}, "Si_O_Si_bridges": 46, "oxygens_on_one_Si": 4, "O_O_bonds": 0}, "structure_from_the_learned_potentials": {"cell_angstrom": [10.5, 10.5, 29.0], "elements": "O O O Si O O Si O O Si Si Si O O Si Si O Si O Si O Si Si Si O O Si O Si O O O Si Si O O Si O O Si O O Si O O O O O O O O O O Si O Si Si O O Si O O O O O O O O Si O O O O O O O Hf Hf Hf Hf Hf Hf O Hf O Hf O O O O Hf O Hf O O O Hf O O Hf O O O O O O Hf Hf O O O O Hf Hf O O O O O O O O O O Hf O O O O O Hf Hf Hf Hf O Hf O Hf O O O O O Hf O O Pb O O Ca Pb Ca O Pb Ca O Ca O Pb O", "tags": "1001000010000011101111011111001000101000010000101111001100011000011101012112222121111112122211222211221111112121212121112122212122112222121212211111111111111111", "positions_angstrom": [[9.855, 1.79, 13.159], [1.394, 6.51, 7.405], [8.62, 4.161, 5.147], [0.713, 6.076, 10.571], [8.257, 10.079, 8.687], [5.277, 7.773, 5.619], [3.845, 8.242, 6.187], [9.301, 0.424, 6.586], [5.357, 7.926, 10.315], [4.896, 7.31, 8.898], [1.675, 0.043, 8.773], [8.517, 4.153, 8.275], [9.757, 8.275, 7.319], [2.667, 0.768, 7.736], [8.095, 9.92, 10.29], [6.42, 1.624, 11.113], [6.405, 2.502, 9.716], [6.628, 7.547, 6.473], [4.09, 5.958, 9.447], [8.435, 2.613, 13.264], [3.859, 2.187, 9.718], [6.631, 7.66, 11.285], [4.367, 3.67, 6.19], [2.374, 0.134, 11.894], [9.286, 10.452, 11.254], [9.986, 5.777, 11.582], [8.478, 5.153, 11.359], [9.306, 9.802, 13.958], [2.022, 5.938, 6.022], [6.277, 7.185, 8.04], [7.948, 8.35, 10.66], [3.202, 4.806, 6.056], [3.911, 0.792, 6.725], [8.727, 9.536, 7.237], [5.097, 2.034, 11.961], [3.847, 7.892, 7.791], [9.938, 0.193, 12.758], [3.892, 2.138, 5.767], [4.679, 3.568, 7.779], [0.535, 7.675, 8.125], [0.061, 2.708, 6.316], [8.45, 4.131, 12.617], [7.195, 4.681, 5.818], [7.486, 8.92, 6.405], [1.434, 8.998, 8.369], [0.747, 5.16, 5.305], [7.591, 1.861, 12.125], [3.81, 9.864, 5.945], [0.062, 7.126, 9.556], [6.642, 0.092, 10.647], [3.577, 9.802, 12.558], [7.812, 2.563, 14.727], [7.202, 4.192, 7.356], [10.064, 4.243, 5.967], [6.241, 8.293, 12.719], [2.975, 5.364, 10.452], [5.148, 2.332, 8.708], [7.341, 6.294, 5.757], [0.371, 0.977, 8.572], [3.728, 2.582, 11.269], [2.211, 10.442, 10.291], [2.702, 7.331, 5.433], [9.688, 4.899, 7.418], [8.979, 2.593, 8.392], [5.714, 4.137, 5.34], [1.525, 4.838, 9.818], [3.591, 4.199, 11.411], [8.391, 4.692, 9.803], [9.943, 1.676, 7.44], [2.134, 6.532, 11.319], [5.21, 1.019, 7.721], [0.998, 10.275, 12.647], [9.981, 0.967, 23.853], [3.727, 5.947, 17.734], [0.686, 4.107, 17.613], [1.232, 3.36, 21.837], [2.984, 4.777, 22.318], [1.232, 2.115, 23.424], [8.237, 7.359, 23.428], [10.048, 5.867, 17.368], [6.484, 4.778, 22.317], [8.14, 3.674, 19.57], [1.378, 0.76, 16.223], [6.882, 7.991, 17.196], [8.821, 7.65, 17.177], [4.747, 9.015, 14.014], [5.992, 7.336, 18.969], [8.243, 8.609, 21.845], [0.954, 6.233, 18.939], [1.233, 5.888, 22.037], [9.984, 10.024, 22.331], [1.235, 8.609, 21.844], [1.246, 0.302, 19.763], [6.201, 6.431, 16.134], [9.987, 8.656, 23.807], [2.983, 8.658, 23.801], [8.233, 2.112, 23.423], [2.981, 3.41, 23.793], [5.146, 4.029, 15.486], [4.276, 5.793, 15.82], [9.982, 3.408, 23.798], [4.732, 0.639, 22.034], [1.099, 7.289, 16.501], [6.39, 10.194, 20.299], [4.257, 1.443, 17.637], [1.795, 2.09, 19.283], [4.678, 5.83, 19.593], [1.218, 4.046, 19.522], [4.735, 5.892, 22.029], [6.36, 9.756, 17.993], [6.48, 3.409, 23.788], [3.117, 4.592, 20.128], [2.981, 10.026, 22.327], [8.103, 0.469, 19.177], [2.988, 6.215, 23.846], [6.329, 4.71, 20.128], [8.235, 0.636, 22.038], [9.398, 2.133, 19.057], [6.873, 2.104, 19.139], [1.418, 9.49, 18.236], [2.982, 0.969, 23.849], [7.189, 6.142, 11.577], [1.231, 0.637, 22.04], [4.73, 3.365, 21.834], [6.482, 10.026, 22.326], [3.2, 10.263, 20.169], [6.484, 6.215, 23.845], [3.516, 7.441, 19.879], [8.239, 3.36, 21.836], [8.235, 5.888, 22.034], [3.133, 0.09, 16.903], [4.915, 9.029, 19.513], [4.731, 2.115, 23.418], [4.736, 7.362, 23.424], [9.984, 6.214, 23.85], [9.984, 4.775, 22.322], [3.876, 8.843, 17.674], [1.235, 7.36, 23.429], [4.29, 0.005, 15.26], [6.486, 8.657, 23.798], [9.719, 5.404, 15.468], [4.734, 8.614, 21.842], [6.48, 0.969, 23.847], [2.238, 7.545, 18.232], [9.858, 10.235, 20.158], [3.896, 7.423, 14.654], [10.116, 2.267, 16.678], [6.572, 9.023, 15.312], [9.913, 4.535, 20.24], [10.32, 9.43, 16.466], [3.369, 2.81, 14.901], [6.452, 0.735, 16.286], [8.372, 4.743, 17.871], [1.032, 6.311, 14.387], [4.65, 1.975, 19.856], [2.582, 4.886, 15.045], [7.459, 4.562, 15.739], [2.565, 1.786, 12.052], [8.125, 7.922, 14.111], [8.649, 0.245, 17.267]]}, "structure_after_r2SCAN": {"cell_angstrom": [10.5, 10.5, 29.0], "elements": "O O O Si O O Si O O Si Si Si O O Si Si O Si O Si O Si Si Si O O Si O Si O O O Si Si O O Si O O Si O O Si O O O O O O O O O O Si O Si Si O O Si O O O O O O O O Si O O O O O O O Hf Hf Hf Hf Hf Hf O Hf O Hf O O O O Hf O Hf O O O Hf O O Hf O O O O O O Hf Hf O O O O Hf Hf O O O O O O O O O O Hf O O O O O Hf Hf Hf Hf O Hf O Hf O O O O O Hf O O Pb O O Ca Pb Ca O Pb Ca O Ca O Pb O", "tags": "1001000010000011101111011111001000101000010000101111001100011000011101012112222121111112122211222211221111112121212121112122212122112222121212211111111111111111", "positions_angstrom": [[9.851, 1.992, 13.092], [1.394, 6.51, 7.405], [8.62, 4.161, 5.147], [0.714, 6.096, 10.568], [8.257, 10.079, 8.687], [5.277, 7.773, 5.619], [3.845, 8.242, 6.187], [9.301, 0.424, 6.586], [5.349, 7.995, 10.273], [4.896, 7.31, 8.898], [1.675, 0.043, 8.773], [8.517, 4.153, 8.275], [9.757, 8.275, 7.319], [2.667, 0.768, 7.736], [8.105, 9.998, 10.3], [6.424, 1.703, 11.115], [6.411, 2.548, 9.696], [6.628, 7.547, 6.473], [4.104, 5.963, 9.432], [8.414, 2.772, 13.242], [3.866, 2.217, 9.713], [6.599, 7.761, 11.29], [4.367, 3.67, 6.19], [2.359, 0.272, 11.859], [9.302, 10.586, 11.22], [9.98, 5.823, 11.562], [8.452, 5.26, 11.318], [9.324, 10.05, 13.949], [2.022, 5.938, 6.022], [6.277, 7.185, 8.04], [7.946, 8.445, 10.707], [3.202, 4.806, 6.056], [3.911, 0.792, 6.725], [8.727, 9.536, 7.237], [5.097, 2.114, 11.949], [3.847, 7.892, 7.791], [9.947, 0.384, 12.725], [3.892, 2.138, 5.767], [4.679, 3.568, 7.779], [0.535, 7.675, 8.125], [0.061, 2.708, 6.316], [8.368, 4.266, 12.58], [7.195, 4.681, 5.818], [7.486, 8.92, 6.405], [1.434, 8.998, 8.369], [0.747, 5.16, 5.305], [7.568, 1.946, 12.154], [3.81, 9.864, 5.945], [0.051, 7.128, 9.542], [6.654, 0.175, 10.647], [3.622, 9.998, 12.427], [7.79, 2.829, 14.702], [7.202, 4.192, 7.356], [10.064, 4.243, 5.967], [6.159, 8.385, 12.693], [2.978, 5.406, 10.443], [5.148, 2.332, 8.708], [7.341, 6.294, 5.757], [0.371, 0.977, 8.572], [3.733, 2.653, 11.256], [2.182, 10.485, 10.278], [2.702, 7.331, 5.433], [9.688, 4.899, 7.418], [8.979, 2.593, 8.392], [5.714, 4.137, 5.34], [1.531, 4.856, 9.819], [3.623, 4.269, 11.4], [8.39, 4.727, 9.781], [9.943, 1.676, 7.44], [2.142, 6.593, 11.272], [5.21, 1.019, 7.721], [0.996, 10.424, 12.632], [9.94, 1.695, 23.61], [3.734, 6.566, 17.567], [0.666, 4.758, 17.398], [1.191, 4.089, 21.595], [2.944, 5.506, 22.076], [1.191, 2.843, 23.182], [8.197, 8.088, 23.186], [10.032, 6.478, 17.158], [6.443, 5.507, 22.075], [8.091, 4.348, 19.352], [1.355, 1.349, 15.972], [6.845, 8.565, 17.04], [8.779, 8.261, 16.89], [4.8, 9.406, 13.954], [5.957, 7.98, 18.81], [8.202, 9.337, 21.603], [0.928, 6.886, 18.723], [1.193, 6.616, 21.795], [9.944, 10.752, 22.088], [1.195, 9.338, 21.602], [1.221, 0.954, 19.526], [6.25, 6.962, 15.917], [9.947, 9.384, 23.565], [2.942, 9.386, 23.558], [8.192, 2.841, 23.18], [2.941, 4.138, 23.551], [5.196, 4.51, 15.386], [4.314, 6.28, 15.705], [9.942, 4.137, 23.556], [4.692, 1.368, 21.792], [1.067, 7.905, 16.291], [6.321, 10.943, 20.057], [4.189, 2.099, 17.312], [1.707, 2.747, 19.026], [4.639, 6.499, 19.439], [1.17, 4.718, 19.328], [4.694, 6.62, 21.787], [6.374, 10.358, 17.784], [6.44, 4.137, 23.546], [3.06, 5.276, 19.909], [2.941, 10.754, 22.085], [8.077, 1.142, 18.969], [2.947, 6.943, 23.604], [6.3, 5.387, 19.896], [8.195, 1.364, 21.796], [9.357, 2.809, 18.869], [6.833, 2.786, 18.826], [1.42, 10.123, 18.003], [2.942, 1.698, 23.607], [7.154, 6.232, 11.494], [1.19, 1.366, 21.798], [4.69, 4.094, 21.592], [6.442, 10.755, 22.084], [3.19, 10.963, 19.912], [6.444, 6.944, 23.603], [3.463, 8.118, 19.676], [8.198, 4.088, 21.594], [8.195, 6.617, 21.792], [3.099, 0.671, 16.669], [4.881, 9.698, 19.313], [4.691, 2.844, 23.176], [4.696, 8.09, 23.182], [9.943, 6.942, 23.608], [9.944, 5.504, 22.08], [3.881, 9.464, 17.47], [1.194, 8.089, 23.187], [4.267, 0.498, 15.042], [6.445, 9.386, 23.556], [9.704, 5.999, 15.25], [4.694, 9.342, 21.6], [6.44, 1.697, 23.605], [2.224, 8.177, 18.022], [9.833, 10.912, 19.923], [3.818, 7.926, 14.637], [10.134, 2.862, 16.527], [6.573, 9.53, 15.144], [9.856, 5.249, 19.988], [10.278, 10.032, 16.25], [3.396, 3.316, 14.831], [6.432, 1.328, 16.085], [8.337, 5.383, 17.634], [1.13, 6.887, 14.236], [4.656, 2.641, 19.605], [2.623, 5.406, 14.93], [7.468, 5.001, 15.557], [2.513, 1.917, 11.981], [8.134, 8.143, 14.138], [8.669, 0.878, 17.088]]}, "run_times": ["melt and quench of 2 cells with the learned potential PET-MAD, 64 runs (160 atoms): 2,418 to 5,605 s each on 4 vCPUs (AMD EPYC, Intel Xeon).", "r²SCAN relaxation, 128 runs (160 atoms): 101 to 1,026 s each on 16 vCPUs (AMD EPYC, Intel Xeon).", "HSE06 single point, 4 runs (160 atoms): 413 to 654 s each on 16 vCPUs (AMD EPYC)."]}